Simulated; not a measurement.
{"material": "amorphous SiO₂/largely crystalline HfO₂ with an oxide layer of 75% Ta and 25% Zr", "family": "dipole layers between amorphous silica and largely crystalline hafnia", "design": {"dopant": "Zr", "codopant": "Ta", "share": 75}, "added_cations_1e14_per_cm2": {"Ta": 5.44, "Zr": 1.81}, "method": "Learned potentials made this structure. NEP89 quenched the two films, and PET-MAD relaxed them, and then, with every mass set to 25 u, melted the middle of the stack at 5000 K, held it at 3200 K for 4.5 ps, cooled it to 1400 K in 9 ps and then to 100 K, and relaxed it. r²SCAN at 500 eV (PAW, Γ point, dipole correction) then relaxed it for up to 12 steps, towards 0.12 eV/Å. Atoms tagged 0 stayed where the potentials put them, and those tagged 2 moved as one body. The undoped stacks' and crystalline oxides' values were calculated beforehand in the DFT code, with the same PAW files. A threshold shift is the vacuum step of a blank, which is the same stack with a layer of HfO₂, less this stack's.", "check_against_measurements": "This method missed its check: for six elements, differences between mean shifts were 0.32 V off, where 0.25 was allowed and predicting no change gives 0.44. That supports a large change's direction, and not its size. The other quantities are unchecked. No measured shift was compared for Zr.", "limits": "There is no silicon channel, gate metal or fixed charge, and the layer was put at the interface by hand. The potentials have no explicit long-range electrostatics. PET-MAD's energies favour large dipoles more than r²SCAN's do, so it probably exaggerates differences between layers. The slab's free faces can set its gap. The melt's height is fixed by an assumed volume for each oxide, which the added thickness mostly repeats.", "note": "This is one small glass. Its step scatters from glass to glass by 0.6 to 1.2 V, depending on the layer, so only the mean of many is a prediction. A state's shares are as the DFT code divides it among the atoms, and another division would give other shares.", "zero_of_the_shifts": "The blank only adds HfO₂ to HfO₂, which should shift nothing, yet its vacuum step lies 0.26 ± 0.05 V from that of the stack with no layer, for an unknown cause. So the zero of these shifts is unsure by about that much, and those from the blank were mostly more negative than the measured ones. This layer's mean shift is negative from the blank and positive from the stack with no layer, so the calculation doesn't show which way it moves a threshold.", "threshold_shift_of_all_cells_V": {"mean": -0.092, "standard_error": 0.071, "cells": 126, "mean_from_the_stack_with_no_layer": 0.18}, "r2SCAN": {"vacuum_step_hafnia_less_silica_eV": -1.403, "slab_gap_eV": 3.76, "highest_filled_state_shares": {"Si": 0.0, "O": 0.94, "Hf": 0.06, "Ta": 0.0, "Zr": 0.0}, "lowest_empty_state_shares": {"Si": 0.0, "O": 0.32, "Hf": 0.03, "Ta": 0.31, "Zr": 0.33}, "threshold_shift_V": 0.137, "largest_force_left_eV_per_angstrom": 0.052, "dopants": {"Ta": {"effective_coordination_number": 5.02, "oxygen_bond_angstrom": 1.941, "share_of_its_oxygens_on_Si": 0.19, "share_of_its_oxygens_on_Hf": 0.54}, "Zr": {"effective_coordination_number": 4.71, "oxygen_bond_angstrom": 2.068, "share_of_its_oxygens_on_Si": 0.4, "share_of_its_oxygens_on_Hf": 0.3}}, "Si_O_Si_bridges": 44, "oxygens_on_one_Si": 8, "O_O_bonds": 0}, "structure_from_the_learned_potentials": {"cell_angstrom": [10.5, 10.5, 30.0], "elements": "Si O Si O O O O O O Si O O Si O O O Si O O O Si O O O Si O O O O O Si O Si Si Si Si Si Si O O O O O Si Si O O O Si O O Si O Si Si O O Si O Si O O O O Si O O O O O Si O O O O Hf O O O O Hf O O Hf O Hf Hf O O O O O Hf O Hf O Hf O Hf Hf Hf O Hf O Hf O Hf O Hf O O Hf O O Hf O Hf O O O O O O Hf Hf Hf Hf O O O O Hf O O O O O O O O O Hf O O O O O O Ta Ta O O O O O O O O O Ta Zr O O Zr Ta O O Ta Ta O O", "tags": "110101100111101110000000111110101111000111001001001010011001101110010001122221121222121211112112111212122211222112112211121112211222222211112212111111111111111111111111111", "positions_angstrom": [[7.968, 6.692, 14.038], [8.684, 1.598, 13.098], [9.562, 9.841, 6.742], [10.415, 6.721, 11.602], [8.583, 8.67, 6.134], [6.617, 3.497, 16.286], [10.048, 0.778, 10.922], [3.155, 3.699, 8.297], [9.185, 4.072, 6.037], [3.417, 5.659, 11.714], [2.032, 0.388, 10.182], [0.23, 9.146, 12.346], [7.907, 7.59, 9.841], [2.905, 9.26, 8.029], [3.815, 9.041, 10.45], [5.788, 3.302, 10.345], [2.493, 9.419, 9.61], [1.441, 1.63, 7.732], [7.373, 2.01, 6.216], [2.531, 6.176, 7.747], [7.741, 3.559, 6.668], [5.068, 5.57, 8.026], [2.299, 7.861, 5.806], [6.284, 1.317, 8.488], [1.002, 1.453, 10.82], [0.325, 4.09, 13.905], [9.214, 8.513, 10.154], [4.727, 4.858, 12.196], [7.661, 10.172, 11.831], [8.574, 0.166, 7.758], [6.786, 8.882, 12.216], [7.752, 3.458, 8.324], [3.817, 8.772, 12.047], [6.898, 2.546, 9.417], [5.353, 3.368, 11.953], [8.578, 0.998, 11.614], [7.122, 0.737, 7.231], [2.515, 6.272, 6.129], [0.587, 4.054, 7.752], [1.275, 2.191, 12.283], [4.204, 2.243, 12.242], [3.431, 5.703, 10.102], [2.121, 0.061, 5.828], [1.067, 1.28, 6.164], [9.222, 5.616, 11.486], [4.037, 5.784, 5.652], [10.129, 0.573, 5.829], [1.318, 8.382, 10.032], [3.575, 5.255, 8.581], [0.416, 9.106, 7.253], [8.211, 5.686, 12.77], [7.108, 8.424, 6.832], [1.198, 2.819, 9.966], [5.492, 5.781, 6.466], [1.964, 9.177, 6.703], [6.741, 7.917, 10.917], [2.79, 9.813, 12.82], [1.657, 3.068, 8.469], [7.347, 8.009, 8.392], [0.85, 3.83, 12.406], [8.372, 6.034, 10.138], [6.373, 9.893, 6.673], [3.466, 7.194, 12.287], [2.101, 4.818, 12.149], [0.055, 8.229, 11.025], [0.985, 2.749, 5.454], [1.237, 5.369, 5.581], [7.893, 1.946, 10.519], [6.233, 7.219, 6.2], [6.572, 4.59, 6.14], [0.334, 4.105, 6.152], [7.036, 6.064, 15.234], [4.466, 5.628, 16.264], [2.565, 8.111, 22.725], [0.802, 3.178, 24.54], [4.314, 6.998, 23.012], [6.06, 5.591, 22.526], [9.5, 7.188, 19.207], [4.008, 2.877, 17.225], [7.818, 0.371, 24.477], [0.756, 2.568, 18.935], [4.31, 3.182, 24.538], [0.809, 0.369, 24.483], [4.308, 1.747, 23.014], [7.702, 4.412, 20.163], [0.814, 6.995, 23.018], [9.298, 5.554, 20.402], [7.806, 3.18, 24.536], [4.528, 4.081, 20.899], [7.558, 6.865, 20.87], [0.867, 1.431, 16.85], [2.53, 1.305, 18.904], [9.557, 4.33, 24.113], [9.397, 7.015, 14.674], [6.049, 5.447, 20.317], [2.553, 0.334, 22.528], [9.476, 0.331, 20.453], [4.306, 1.16, 20.82], [7.583, 8.195, 19.018], [2.556, 4.33, 24.114], [2.337, 10.492, 20.451], [6.058, 2.862, 22.718], [9.479, 0.247, 16.783], [4.307, 5.621, 24.48], [0.804, 1.744, 23.011], [4.32, 8.43, 24.54], [6.25, 0.284, 20.364], [5.922, 1.625, 18.735], [6.059, 4.331, 24.108], [7.814, 8.43, 24.538], [6.065, 8.114, 22.717], [0.934, 7.892, 18.911], [5.851, 9.181, 19.35], [9.557, 5.59, 22.533], [2.797, 5.534, 20.47], [6.811, 6.413, 18.216], [9.567, 9.583, 24.109], [9.568, 8.112, 22.725], [7.228, 0.903, 16.093], [7.831, 1.507, 20.927], [4.325, 6.727, 20.85], [0.819, 8.427, 24.546], [2.193, 2.482, 14.771], [4.297, 2.755, 19.412], [2.311, 10.489, 17.245], [7.81, 1.746, 23.007], [6.067, 9.58, 24.108], [8.34, 9.401, 17.677], [9.624, 1.321, 18.691], [6.062, 0.338, 22.526], [7.805, 5.623, 24.485], [7.814, 6.997, 23.013], [4.311, 0.371, 24.482], [2.555, 2.858, 22.728], [9.563, 0.337, 22.522], [2.55, 5.586, 22.53], [9.906, 4.676, 16.115], [7.358, 8.084, 13.491], [5.258, 9.257, 12.608], [10.47, 4.103, 19.822], [0.808, 5.619, 24.49], [2.566, 9.58, 24.114], [10.145, 9.91, 15.024], [9.556, 2.865, 22.72], [2.675, 9.181, 18.955], [1.061, 6.665, 20.753], [9.394, 2.16, 15.57], [2.567, 6.235, 18.49], [6.198, 5.286, 16.773], [5.487, 1.511, 16.752], [0.554, 9.54, 17.608], [6.538, 3.19, 13.038], [8.026, 9.526, 20.509], [2.369, 10.282, 15.193], [10.031, 4.206, 11.482], [5.081, 1.617, 14.822], [2.576, 3.84, 19.32], [4.38, 0.089, 17.006], [0.855, 1.506, 20.84], [0.559, 3.115, 15.632], [7.515, 2.31, 14.55], [5.087, 4.642, 18.544], [2.08, 5.168, 15.708], [3.393, 1.303, 13.793], [1.093, 9.281, 14.059], [1.463, 7.566, 14.484], [0.57, 9.455, 20.391], [3.039, 4.743, 17.331], [0.389, 6.19, 15.555], [0.532, 7.054, 17.104], [1.325, 3.708, 17.354]]}, "structure_after_r2SCAN": {"cell_angstrom": [10.5, 10.5, 30.0], "elements": "Si O Si O O O O O O Si O O Si O O O Si O O O Si O O O Si O O O O O Si O Si Si Si Si Si Si O O O O O Si Si O O O Si O O Si O Si Si O O Si O Si O O O O Si O O O O O Si O O O O Hf O O O O Hf O O Hf O Hf Hf O O O O O Hf O Hf O Hf O Hf Hf Hf O Hf O Hf O Hf O Hf O O Hf O O Hf O Hf O O O O O O Hf Hf Hf Hf O O O O Hf O O O O O O O O O Hf O O O O O O Ta Ta O O O O O O O O O Ta Zr O O Zr Ta O O Ta Ta O O", "tags": "110101100111101110000000111110101111000111001001001010011001101110010001122221121222121211112112111212122211222112112211121112211222222211112212111111111111111111111111111", "positions_angstrom": [[8.215, 6.652, 14.01], [8.83, 1.519, 13.024], [9.562, 9.841, 6.742], [10.54, 6.688, 11.537], [8.583, 8.67, 6.134], [6.977, 3.371, 16.25], [10.154, 0.723, 10.844], [3.155, 3.699, 8.297], [9.185, 4.072, 6.037], [3.534, 5.627, 11.707], [2.159, 0.387, 10.186], [0.357, 9.11, 12.312], [8.009, 7.541, 9.796], [2.905, 9.26, 8.029], [3.957, 9.028, 10.405], [5.882, 3.294, 10.365], [2.599, 9.418, 9.617], [1.441, 1.63, 7.732], [7.373, 2.01, 6.216], [2.531, 6.176, 7.747], [7.741, 3.559, 6.668], [5.068, 5.57, 8.026], [2.299, 7.861, 5.806], [6.284, 1.317, 8.488], [1.096, 1.426, 10.811], [0.547, 4.058, 13.919], [9.325, 8.467, 10.089], [4.839, 4.83, 12.205], [7.79, 10.099, 11.758], [8.574, 0.166, 7.758], [6.965, 8.802, 12.217], [7.752, 3.458, 8.324], [3.994, 8.726, 11.995], [6.944, 2.519, 9.415], [5.497, 3.355, 11.976], [8.688, 0.932, 11.538], [7.122, 0.737, 7.231], [2.515, 6.272, 6.129], [0.587, 4.054, 7.752], [1.352, 2.159, 12.266], [4.392, 2.189, 12.274], [3.493, 5.693, 10.101], [2.121, 0.061, 5.828], [1.067, 1.28, 6.164], [9.35, 5.587, 11.424], [4.037, 5.784, 5.652], [10.129, 0.573, 5.829], [1.444, 8.364, 10.028], [3.575, 5.255, 8.581], [0.416, 9.106, 7.253], [8.346, 5.686, 12.704], [7.108, 8.424, 6.832], [1.247, 2.806, 9.97], [5.492, 5.781, 6.466], [1.964, 9.177, 6.703], [6.896, 7.808, 10.944], [2.973, 9.774, 12.759], [1.657, 3.068, 8.469], [7.347, 8.009, 8.392], [0.978, 3.792, 12.386], [8.512, 5.986, 10.057], [6.373, 9.893, 6.673], [3.616, 7.166, 12.252], [2.22, 4.788, 12.13], [0.161, 8.202, 10.983], [0.985, 2.749, 5.454], [1.237, 5.369, 5.581], [7.971, 1.882, 10.465], [6.233, 7.219, 6.2], [6.572, 4.59, 6.14], [0.334, 4.105, 6.152], [7.322, 5.993, 15.212], [4.813, 5.444, 16.188], [2.954, 7.936, 22.663], [1.191, 3.003, 24.478], [4.703, 6.822, 22.95], [6.449, 5.416, 22.464], [9.87, 7.034, 19.13], [4.383, 2.701, 17.165], [8.207, 0.196, 24.415], [1.11, 2.424, 18.857], [4.699, 3.007, 24.477], [1.198, 0.194, 24.421], [4.697, 1.572, 22.952], [8.091, 4.253, 20.112], [1.203, 6.82, 22.957], [9.681, 5.409, 20.34], [8.195, 3.005, 24.474], [4.912, 3.91, 20.833], [7.946, 6.706, 20.815], [1.139, 1.305, 16.783], [2.874, 1.158, 18.82], [9.946, 4.155, 24.052], [9.672, 6.872, 14.629], [6.44, 5.283, 20.256], [2.942, 0.159, 22.467], [9.864, 0.174, 20.39], [4.672, 1.002, 20.762], [7.942, 8.037, 18.956], [2.945, 4.154, 24.052], [2.718, 10.347, 20.378], [6.447, 2.687, 22.657], [9.72, 0.161, 16.737], [4.696, 5.446, 24.418], [1.193, 1.569, 22.95], [4.709, 8.255, 24.478], [6.634, 0.115, 20.32], [6.269, 1.435, 18.682], [6.448, 4.156, 24.046], [8.203, 8.255, 24.476], [6.454, 7.939, 22.655], [1.284, 7.767, 18.862], [6.208, 9.009, 19.339], [9.946, 5.415, 22.471], [3.169, 5.382, 20.408], [7.158, 6.256, 18.198], [9.956, 9.408, 24.047], [9.957, 7.937, 22.663], [7.563, 0.77, 16.086], [8.216, 1.339, 20.873], [4.706, 6.556, 20.788], [1.208, 8.252, 24.484], [2.471, 2.379, 14.714], [4.652, 2.598, 19.357], [2.585, 10.346, 17.176], [8.198, 1.571, 22.946], [6.456, 9.404, 24.047], [8.646, 9.249, 17.603], [9.952, 1.202, 18.646], [6.45, 0.162, 22.464], [8.194, 5.448, 24.424], [8.203, 6.822, 22.951], [4.7, 0.196, 24.42], [2.944, 2.683, 22.666], [9.952, 0.162, 22.46], [2.939, 5.411, 22.468], [10.282, 4.582, 16.193], [7.601, 8.07, 13.509], [5.43, 9.18, 12.599], [10.863, 3.987, 19.723], [1.197, 5.444, 24.428], [2.954, 9.405, 24.052], [10.416, 9.795, 15.027], [9.945, 2.69, 22.658], [3.03, 9.036, 18.881], [1.436, 6.515, 20.707], [9.651, 2.072, 15.489], [2.911, 6.08, 18.429], [6.538, 5.144, 16.733], [5.807, 1.326, 16.736], [0.847, 9.457, 17.644], [6.716, 3.196, 13.025], [8.422, 9.365, 20.429], [2.627, 10.161, 15.138], [10.144, 4.173, 11.494], [5.478, 1.489, 14.763], [2.944, 3.687, 19.264], [4.68, -0.081, 16.908], [1.231, 1.368, 20.767], [0.813, 2.999, 15.584], [7.696, 2.217, 14.488], [5.434, 4.487, 18.478], [2.417, 5.126, 15.677], [3.701, 1.18, 13.823], [1.316, 9.193, 13.982], [1.706, 7.472, 14.346], [0.957, 9.304, 20.368], [3.39, 4.61, 17.269], [0.715, 6.09, 15.497], [0.912, 7.027, 16.998], [1.742, 3.523, 17.263]]}, "run_times": ["melt and quench of 2 cells with the learned potential PET-MAD, 64 runs (171 atoms): 2,105 to 7,622 s each on 4 vCPUs (AMD EPYC, Intel Xeon).", "r²SCAN relaxation, 127 runs (171 atoms): 131 to 678 s each on 16 vCPUs (AMD EPYC, Intel Xeon).", "HSE06 single point, 4 runs (171 atoms): 549 to 724 s each on 16 vCPUs (AMD EPYC)."]}